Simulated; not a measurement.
{"subject": "A step of wet etching: the Si–Si bond of Si(OH)₃–SiH₂F, attacked in water by peracetic acid, as an oxidant, with 3 further water molecules", "context": "The cluster is a free molecule that stands for one site of silicon, with no lattice to hold it. The etchant is met in mixtures of HF, H₂O₂ and acetic acid. Clusters and etchants are crossed systematically, so this needn't be a workable etch, and one step's rate isn't a film's etch rate.", "cluster_smiles": "O[Si:1](O)(O)[SiH2:2]F", "etchant_smiles": "[OH:3][O:4]C(C)=O", "numbered_atoms": "1 is the centre, 2 leaves it, and 3 or an atom like it attacks, and parts from 4. Protons on N, O, S and halogens are free to move, so the names are of the starting forms.", "total_charge": 0, "method": {"search": "A learned potential (OrbMol-v2), with a correction for the solvent that we fitted to DFT, searched at random for the complexes, intermediates and saddles, with protons passing directly or by way of the other molecules. It kept only paths on which the named etchant breaks the named bond, though a water may bind the centre too, and which leave the cluster's other bonds whole. So an attack by another of the molecules, on another bond or on a capping group may be faster. Most of that search ran on a quicker network that we taught to copy the potential, which then refined the lowest. All structures are closed shells, so no path by way of radicals, or of the solid's own electrons and holes, was searched.", "structures_and_vibrations": "B3LYP-D4 in PySCF, in a C-PCM continuum of water with SMD's radii (but at least 2 Å for metals), then converged the lowest candidates, followed each saddle downhill to both its ends by relaxations in short steps, and gave the vibrations, by differences of its forces. Its basis is def2-SVP on H to F, and def2-TZVP on heavier atoms without the main groups' f functions, with diffuse functions on N, chalcogens and halogens. Every structure, vibration and energy here is from DFT or beyond. ", "energies": "Final energies are single points by PySCF, in the def2-TZVPD basis with density fitting, in SMD's continuum of water at 25 °C, with SMD18's radii for Br and I and at least 2 Å for each metal. Elements past Kr have def2's scalar-relativistic core potentials, and there is no other relativity, no spin–orbit coupling and no counterpoise correction. The second continuum is C-PCM, with 1.2 times the van der Waals radii (1.32 Å for H, and at least 2.4 Å for metals) and no surface tensions. The values in a vacuum are on the same structures. There most ions with two or more negative charges don't bind their last electrons, which only the basis holds in. CCSD(T) is a composite estimate of its basis limit in a vacuum, with ωB97M-V's solvation energy added: Hartree–Fock in quadruple zeta, MP2's correlation extrapolated from triple and quadruple zeta (both by PySCF), and Psi4's DLPNO-CCSD(T) less its local MP2 in triple zeta, with its normal cut-offs, but for a tight one on pairs and looser ones on triples. The bases are jun-cc-pV(n+d)Z for H, B to F and Al to Cl, cc-pwCVnZ for the d block, and aug-cc-pwCVnZ less its highest diffuse shell for the heavier p block, with core potentials from Cu on. The d block's outer cores and the heavier p block's d shells are correlated, and other cores are frozen. On 14 small reactions of ours, the local approximation was 0.014 eV (0.6% of their mean size) from canonical CCSD(T) on average, and at most 0.04 eV (3%), and bound every complex a little too weakly.", "charges_and_bond_orders": "Charges, Wiberg's bond orders (both in intrinsic atomic orbitals) and frontier levels are ωB97M-V's in SMD. Atoms are numbered by their lines in that point's own structure, and angles are in degrees.", "free_energies": "A free energy adds to each method's energy the zero-point and thermal terms of a rigid rotor and harmonic oscillator, with Grimme's free-rotor entropy for soft modes, at 1 mol/L. Each state is the lowest arrangement that was found for it, with no symmetry number or entropy of conformers, so values are for one bond. Changes of conformer and of hydrogen bonds, the moves of protons away from an intermediate's centre or within the reactants' and products' complexes, and a metal's uptake of water are all taken to be fast.", "barriers_and_rates": "The barrier is the largest rise in free energy along the path, from the separate reactants, their complex, or any intermediate that is reached before that rise's top. B3LYP-D4, with estimated thermal terms, judges which minima off the path are so reached. But where such a minimum seemed deep enough to raise the barrier, and its way in lay within about 30 kJ/mol of that top, ωB97M-V at 25 °C settles it for all methods. Every method's barrier is along the path that is lowest by ωB97M-V, which needn't be its own lowest. Rates are Eyring's, with no tunnelling or recrossing. The continuum is that of pure water at 25 °C at every temperature, which is a rough stand-in for a hot or concentrated bath, and its own entropy is counted in the energy. Bringing molecules together costs a gas's entropy here, so a barrier from the separate reactants probably grows too fast with temperature, by roughly 15 kJ/mol in 100 K, and these rates give no reliable activation energy."}, "known_errors": "These calculations missed their check against measurements, in every method. On 31 measured rates of molecules in water, ωB97M-V's barriers are 13 kJ/mol (17%) off on average, which is over a hundredfold in rate. It orders 49 of 53 clearly different pairs of molecules' rates rightly, but its differences are about as far off as the measured ones are large. Against 19 etch rates of Si, Ge and their compounds, each taken as one site's barrier, it's 27 kJ/mol (30%) off, and orders only 16 of 21 clear pairs rightly, so it doesn't predict selectivities. Its 22 activation energies are 30 kJ/mol (51%) too low on average. No molecule tested an oxidation, fluoride's attack on Si, or any bond of Si or Ge but Si–O, and nothing tested HfO₂, ZrO₂, a low-k film or any III–V compound but AlN. For Si–Si and Si–H bonds, ωB97M-V's barriers are 4 kJ/mol (5%) off on average against five etch rates of silicon, in baths with no oxidant. In our oxidations by peroxides, ωB97M-V is on average 14 kJ/mol (about 12% of the barrier) above CCSD(T) at 100 highest saddles whose O–O is over 1.7 Å, by up to 49, but on average level with it at 292 shorter ones. So a barrier with a long O–O is probably too high, and its choice between two mechanisms with unlike O–O lengths is unreliable. The products' complex is the lowest oxidised form that was found, which may lie further steps beyond the last saddle. In our own tests, three new searches in place of the one, with an earlier and less thorough way of following them up, moved 102 barriers by 4 kJ/mol (6%) on average, 13 of them by over 10, and by at most 26. Converging and vibrating the structures again in a triple-zeta basis on every atom moved 21 smaller cases' barriers by 1.2 kJ/mol (1.4%) on average, and by at most 4. The forces leave out the grid's response. Adding it, on a finer grid, moved 34 structures' free energies by 0.3 kJ/mol on average (0.4% of a typical barrier), and by at most 3.", "separate_reactants": {"about": "The zero of every level is the cluster alone at 1 mol/L, and the etchant together with its waters at 1 mol/L, each in the continuum.", "cluster": {"centre": "Si2", "centre's_charge": 1.54, "centre's_neighbours": [{"atoms": "Si2–Si5", "group": "SiH₂(F), which leaves", "length_ang": 2.346, "bond_order": 0.87, "charge": 0.83}, {"atoms": "Si2–O1", "group": "OH", "length_ang": 1.644, "bond_order": 0.74, "charge": -0.91, "hydrogen_bonds_accepted": 0, "angle_from_the_leaving_atom": 114}, {"atoms": "Si2–O3", "group": "OH", "length_ang": 1.644, "bond_order": 0.74, "charge": -0.91, "hydrogen_bonds_accepted": 0, "angle_from_the_leaving_atom": 113}, {"atoms": "Si2–O4", "group": "OH", "length_ang": 1.642, "bond_order": 0.76, "charge": -0.91, "hydrogen_bonds_accepted": 0, "angle_from_the_leaving_atom": 103}], "highest_filled_eV": -10.159, "lowest_empty_eV": 0.676}, "etchant_with_its_waters": {"molecules": "C₂H₄O₃ + 3 H₂O", "highest_filled_eV": -11.032}}, "mechanism": "oxidation in several steps", "lowest_path_found": [{"point": "the reactants' complex", "molecules": "Si₂H₅O₃F + C₂H₄O₃ + 3 H₂O", "free_energy_at_25_C_kJ_per_mol": {"ωB97M-V": 15.3, "PBE0-D3(BJ)": 15.2, "r²SCAN-D4": 12.2, "LC-ωPBE-D3(BJ)": 17.9, "ωB97M-V in C-PCM": 16.1}, "energy_without_thermal_terms_by_ωB97M-V_kJ_per_mol": -47.2, "centre": "Si2", "centre's_charge": 1.54, "centre's_neighbours": [{"atoms": "Si2–Si5", "group": "SiH₂(F), which leaves", "length_ang": 2.357, "bond_order": 0.85, "charge": 0.77}, {"atoms": "Si2–O1", "group": "OH", "length_ang": 1.633, "bond_order": 0.78, "charge": -0.93, "hydrogen_bonds_accepted": 0, "angle_from_the_leaving_atom": 113}, {"atoms": "Si2–O3", "group": "OH", "length_ang": 1.656, "bond_order": 0.7, "charge": -0.92, "hydrogen_bonds_accepted": 1, "angle_from_the_leaving_atom": 110}, {"atoms": "Si2–O4", "group": "OH", "length_ang": 1.643, "bond_order": 0.76, "charge": -0.93, "hydrogen_bonds_accepted": 0, "angle_from_the_leaving_atom": 111}]}, {"point": "saddle 1", "what": "Between the two ends of its descents, Si5–O7 forms and H26 moves from O7 to O13.", "unstable_mode_per_cm": "478i", "that_mode_mostly_changes": ["O7–H26", "O13–H26"], "free_energy_at_25_C_kJ_per_mol": {"ωB97M-V": 26.6, "PBE0-D3(BJ)": 21.8, "r²SCAN-D4": 16.5, "LC-ωPBE-D3(BJ)": 26.4, "ωB97M-V in C-PCM": 33.0}, "energy_without_thermal_terms_by_ωB97M-V_kJ_per_mol": -31.1, "note": "By ωB97M-V, with the thermal terms, it lies under a neighbouring minimum, and so is no barrier from that side.", "centre": "Si2", "centre's_charge": 1.52, "centre's_neighbours": [{"atoms": "Si2–Si5", "group": "SiH₂(F)(O), which leaves", "length_ang": 2.348, "bond_order": 0.86, "charge": 0.79}, {"atoms": "Si2–O1", "group": "OH", "length_ang": 1.632, "bond_order": 0.78, "charge": -0.92, "hydrogen_bonds_accepted": 0, "angle_from_the_leaving_atom": 115}, {"atoms": "Si2–O3", "group": "OH", "length_ang": 1.668, "bond_order": 0.68, "charge": -0.89, "hydrogen_bonds_accepted": 1, "angle_from_the_leaving_atom": 112}, {"atoms": "Si2–O4", "group": "OH", "length_ang": 1.655, "bond_order": 0.73, "charge": -0.92, "hydrogen_bonds_accepted": 0, "angle_from_the_leaving_atom": 111}], "other_changing_bonds": [{"atoms": "Si5–O7", "length_ang": 2.294, "bond_order": 0.21}, {"atoms": "O7–H26", "length_ang": 1.229, "bond_order": 0.4}, {"atoms": "O13–H26", "length_ang": 1.188, "bond_order": 0.44}]}, {"point": "intermediate 1", "what": "an intermediate with the bond whole", "molecules": "Si₂C₂H₈O₆F⁻ + H₃O⁺ + 2 H₂O", "free_energy_at_25_C_kJ_per_mol": {"ωB97M-V": 30.3, "PBE0-D3(BJ)": 26.0, "r²SCAN-D4": 20.9, "LC-ωPBE-D3(BJ)": 30.7, "ωB97M-V in C-PCM": 40.7}, "energy_without_thermal_terms_by_ωB97M-V_kJ_per_mol": -35.7, "centre": "Si2", "centre's_charge": 1.5, "centre's_neighbours": [{"atoms": "Si2–Si5", "group": "SiH₂(F)(O), which leaves", "length_ang": 2.349, "bond_order": 0.86, "charge": 0.8}, {"atoms": "Si2–O1", "group": "OH", "length_ang": 1.639, "bond_order": 0.77, "charge": -0.93, "hydrogen_bonds_accepted": 0, "angle_from_the_leaving_atom": 114}, {"atoms": "Si2–O3", "group": "OH", "length_ang": 1.674, "bond_order": 0.68, "charge": -0.89, "hydrogen_bonds_accepted": 1, "angle_from_the_leaving_atom": 113}, {"atoms": "Si2–O4", "group": "OH", "length_ang": 1.658, "bond_order": 0.73, "charge": -0.92, "hydrogen_bonds_accepted": 0, "angle_from_the_leaving_atom": 111}]}, {"point": "saddle 2", "what": "Between the two ends of its descents, Si2–O7 forms, Si2–Si5 breaks and O7–O8 breaks.", "unstable_mode_per_cm": "333i", "that_mode_mostly_changes": ["O7–O8", "Si2–O7", "Si5–O7"], "free_energy_at_25_C_kJ_per_mol": {"ωB97M-V": 58.8, "PBE0-D3(BJ)": 47.6, "r²SCAN-D4": 25.7, "LC-ωPBE-D3(BJ)": 71.9, "ωB97M-V in C-PCM": 63.2}, "energy_without_thermal_terms_by_ωB97M-V_kJ_per_mol": -11.2, "centre": "Si2", "centre's_charge": 1.47, "centre's_neighbours": [{"atoms": "Si2–Si5", "group": "SiH₂(F)(O), which leaves", "length_ang": 2.392, "bond_order": 0.71, "charge": 0.94}, {"atoms": "Si2–O1", "group": "OH", "length_ang": 1.659, "bond_order": 0.72, "charge": -0.89, "hydrogen_bonds_accepted": 1, "angle_from_the_leaving_atom": 112}, {"atoms": "Si2–O3", "group": "OH", "length_ang": 1.683, "bond_order": 0.67, "charge": -0.86, "hydrogen_bonds_accepted": 1, "angle_from_the_leaving_atom": 114}, {"atoms": "Si2–O4", "group": "OH", "length_ang": 1.672, "bond_order": 0.69, "charge": -0.88, "hydrogen_bonds_accepted": 1, "angle_from_the_leaving_atom": 117}, {"atoms": "Si2–O7", "group": "O(O)(Si)", "length_ang": 2.235, "bond_order": 0.24, "charge": -0.57, "hydrogen_bonds_accepted": 0, "angle_from_the_leaving_atom": 47}], "other_changing_bonds": [{"atoms": "Si5–O7", "length_ang": 1.836, "bond_order": 0.48}, {"atoms": "O7–O8", "length_ang": 1.548, "bond_order": 0.78}]}, {"point": "the products' complex", "molecules": "Si₂H₅O₄F + C₂H₄O₂ + 3 H₂O", "free_energy_at_25_C_kJ_per_mol": {"ωB97M-V": -570.2, "PBE0-D3(BJ)": -547.9, "r²SCAN-D4": -560.6, "LC-ωPBE-D3(BJ)": -555.5, "ωB97M-V in C-PCM": -567.3}, "energy_without_thermal_terms_by_ωB97M-V_kJ_per_mol": -645.4, "centre": "Si2", "centre's_charge": 1.94, "centre's_neighbours": [{"atoms": "Si2–Si5", "group": "SiH₂(F)(O), which leaves", "length_ang": 3.142, "bond_order": 0, "charge": 1.48}, {"atoms": "Si2–O1", "group": "OH", "length_ang": 1.629, "bond_order": 0.77, "charge": -0.94, "hydrogen_bonds_accepted": 0}, {"atoms": "Si2–O3", "group": "OH", "length_ang": 1.629, "bond_order": 0.77, "charge": -0.93, "hydrogen_bonds_accepted": 0}, {"atoms": "Si2–O4", "group": "O(Si)", "length_ang": 1.631, "bond_order": 0.7, "charge": -1.02, "hydrogen_bonds_accepted": 0}, {"atoms": "Si2–O7", "group": "OH", "length_ang": 1.641, "bond_order": 0.73, "charge": -0.91, "hydrogen_bonds_accepted": 1}], "imaginary_modes_counted_as_real_per_cm": ["35i"]}], "barrier": {"at_25_C_kJ_per_mol": {"ωB97M-V": 58.8, "PBE0-D3(BJ)": 47.6, "r²SCAN-D4": 25.7, "LC-ωPBE-D3(BJ)": 71.9, "ωB97M-V in C-PCM": 63.2}, "range_over_the_methods_kJ_per_mol": 46.2, "that_range_as_percent_of_ωB97M-V's_barrier": 79, "by_ωB97M-V_it_runs": "from the separate reactants to saddle 2", "its_parts_by_ωB97M-V_kJ_per_mol": {"energy_in_a_vacuum": -8.0, "the_continuum": -3.2, "zero_point_energy": 10.8, "thermal_enthalpy": -4.8, "minus_T_times_entropy": 64.1}, "the_same_rise_by_the_structures'_B3LYP-D4_kJ_per_mol": 44.3}, "rates": [{"celsius": 25, "barrier_by_ωB97M-V_kJ_per_mol": 58.8, "log10_of_the_rate_per_second_with_1_mol_per_L_of_etchant": {"ωB97M-V": 2.5, "PBE0-D3(BJ)": 4.5, "r²SCAN-D4": 8.3, "LC-ωPBE-D3(BJ)": 0.2, "ωB97M-V in C-PCM": 1.7}, "log10_of_the_dilute_rate_constant_from_the_separate_reactants_by_ωB97M-V_L_per_mol_s": 2.5}, {"celsius": 80, "barrier_by_ωB97M-V_kJ_per_mol": 70.7, "log10_of_the_rate_per_second_with_1_mol_per_L_of_etchant": {"ωB97M-V": 2.4, "PBE0-D3(BJ)": 4.1, "r²SCAN-D4": 7.3, "LC-ωPBE-D3(BJ)": 0.5, "ωB97M-V in C-PCM": 1.8}}], "net_reaction": {"about": "That bond's reaction with the neutral reagent, between separate molecules in the continuum with no explicit water, each at 1 mol/L but for water, which is pure. The path's own products may differ from these, as by taking up water. Against eight measured equilibria, ωB97M-V's net reactions are 28 kJ/mol (109%) too favourable for the four in which HF replaces a borate's OH, and 6 (47%) off on average for the rest.", "smiles": "CC(=O)OO + O[Si](O)(O)[SiH2]F >> CC(=O)O + O[Si](O)(O)O[SiH2]F", "free_energy_at_25_C_kJ_per_mol": {"ωB97M-V": -585.5, "PBE0-D3(BJ)": -557.6, "r²SCAN-D4": -567.3, "LC-ωPBE-D3(BJ)": -574.2, "CCSD(T)": -594.5, "ωB97M-V in C-PCM": -585.5}, "energy_without_thermal_terms_by_ωB97M-V_kJ_per_mol": -595.0}, "other_saddles_or_held_points": {"about": "These are the structures' own B3LYP-D4 energies, with no thermal terms, above the reactants' complex. None is on the paths above.", "list": [{"between": ["the products' complex", "an adduct"], "is_a_saddle": true, "energy_kJ_per_mol": 30.5, "changing_bonds_ang": ["Si–Si 2.40", "Si–O 1.80", "Si–O 2.39", "O–O 1.54"]}, {"between": ["an adduct", "an adduct"], "is_a_saddle": true, "energy_kJ_per_mol": 34.8, "changing_bonds_ang": ["O–H 1.16", "O–H 1.26"]}, {"between": ["intermediate 1", "an adduct"], "is_a_saddle": true, "energy_kJ_per_mol": 45.5, "changing_bonds_ang": ["Si–O 2.27", "Si–O 2.42"]}, {"between": ["intermediate 1", "an adduct"], "is_a_saddle": true, "energy_kJ_per_mol": 57.4, "changing_bonds_ang": ["Si–O 2.18", "O–H 1.44", "Si–O 2.42", "O–H 1.06"]}, {"between": ["the reactants' complex", "an adduct"], "is_a_saddle": true, "energy_kJ_per_mol": 60.4, "changing_bonds_ang": ["Si–O 2.15", "O–H 1.18", "O–H 1.24"]}]}, "starts_in_the_search": 7477, "series": ["Si(OH)₃ bound to a substituted Si, in which what changes is the group that leaves", "Si(OH)₃–SiH₂F with each etchant"], "structures_ang": {"the separate cluster": ["O 0.742 -1.459 -1.174", "Si 0.219 -0.601 0.128", "O -0.886 -1.644 0.756", "O 1.424 -0.220 1.176", "Si -0.684 1.492 -0.430", "F -1.944 1.254 -1.452", "H 1.444 -1.086 -1.727", "H -1.352 -1.399 1.570", "H 1.987 -0.911 1.560", "H -1.230 2.214 0.743", "H 0.280 2.358 -1.150"], "the reactants' complex": ["O -2.065 0.258 0.146", "Si -0.938 0.088 -1.024", "O -0.496 -1.507 -1.089", "O -1.700 0.536 -2.409", "Si 0.961 1.435 -0.653", "F 1.119 2.392 -1.994", "O 0.770 -0.133 1.580", "O 0.814 0.311 2.933", "C -0.371 0.780 3.386", "C -0.226 1.325 4.772", "O -1.395 0.762 2.734", "O 1.139 -1.918 -3.183", "O -0.066 0.169 -4.591", "O 0.145 -2.634 1.321", "H -1.754 0.368 1.075", "H -0.165 -2.417 0.409", "H -1.184 0.449 -3.247", "H 2.249 0.705 -0.593", "H 0.842 2.397 0.466", "H -0.478 -0.073 -5.436", "H 0.725 1.030 5.233", "H -0.272 2.424 4.706", "H -1.075 0.979 5.378", "H 2.065 -1.708 -2.985", "H 0.831 -1.194 -3.775", "H 0.481 0.947 -4.791", "H 0.142 -1.745 -1.819", "H 0.555 -1.125 1.644", "H -0.652 -2.901 1.807"], "saddle 1": ["O -1.223 -0.096 -1.402", "Si -0.674 1.414 -1.689", "O 0.579 1.202 -2.769", "O -1.914 2.201 -2.452", "Si 0.017 2.604 0.213", "F -0.450 4.155 -0.255", "O 0.649 0.503 0.885", "O 0.216 0.126 2.190", "C -0.910 -0.601 2.198", "C -1.333 -0.937 3.594", "O -1.502 -0.942 1.185", "O -0.034 -3.221 0.027", "O 1.902 -1.383 0.042", "O 2.548 -0.681 -2.412", "H -1.231 -0.398 -0.463", "H 2.425 -1.392 -3.060", "H -1.814 3.147 -2.639", "H 1.464 2.840 0.397", "H -0.779 2.470 1.451", "H 1.231 -2.123 -0.018", "H -0.631 -0.551 4.342", "H -2.333 -0.509 3.760", "H -1.413 -2.031 3.677", "H -0.300 -3.515 -0.858", "H -0.755 -2.636 0.325", "H 1.303 -0.446 0.461", "H 0.943 1.986 -3.210", "H 2.172 -1.163 -0.903", "H 1.845 -0.019 -2.615"], "intermediate 1": ["O -1.193 -0.109 -1.459", "Si -0.631 1.413 -1.688", "O 0.613 1.197 -2.787", "O -1.847 2.244 -2.449", "Si 0.042 2.496 0.285", "F -0.427 4.067 -0.259", "O 0.573 0.622 0.873", "O 0.130 0.251 2.180", "C -0.933 -0.560 2.175", "C -1.350 -0.929 3.564", "O -1.481 -0.953 1.154", "O 0.053 -3.179 0.095", "O 1.893 -1.354 -0.009", "O 2.471 -0.756 -2.426", "H -1.219 -0.417 -0.523", "H 2.291 -1.485 -3.041", "H -1.805 3.213 -2.427", "H 1.465 2.859 0.489", "H -0.855 2.490 1.464", "H 1.212 -2.111 -0.013", "H -0.728 -0.442 4.325", "H -2.404 -0.643 3.697", "H -1.280 -2.023 3.664", "H -0.209 -3.524 -0.774", "H -0.694 -2.620 0.384", "H 1.387 -0.524 0.354", "H 0.983 1.984 -3.217", "H 2.140 -1.150 -0.989", "H 1.804 -0.057 -2.641"], "saddle 2": ["O 0.712 -0.658 -0.254", "Si 0.339 0.939 -0.505", "O 1.175 1.185 -1.945", "O -1.244 1.110 -1.017", "Si 1.061 2.321 1.308", "F 2.153 3.298 0.413", "O -0.244 1.074 1.648", "O -0.647 0.583 3.061", "C -0.470 -0.725 3.171", "C -0.874 -1.235 4.528", "O -0.047 -1.447 2.275", "O 0.896 -2.482 -2.255", "O -1.958 0.012 -3.452", "O 0.509 -0.527 -3.829", "H 0.446 -0.971 0.647", "H 1.278 2.102 -2.244", "H -1.912 1.125 -0.314", "H 2.080 1.720 2.210", "H 0.330 3.465 1.914", "H -1.839 0.396 -2.548", "H -0.083 -1.899 4.904", "H -1.060 -0.421 5.240", "H -1.793 -1.830 4.406", "H 1.784 -2.871 -2.287", "H 0.879 -1.910 -1.444", "H -2.523 -0.767 -3.332", "H 0.870 0.193 -3.219", "H -0.514 -0.380 -3.781", "H 0.694 -1.400 -3.298"], "the products' complex": ["O -0.858 -1.366 -0.499", "Si -0.996 -1.018 1.086", "O -2.343 -0.184 1.466", "O -1.097 -2.438 1.884", "Si -1.137 -4.058 1.868", "F -2.478 -4.529 1.085", "O 0.303 -0.170 1.620", "O 2.408 -0.087 -0.058", "C 2.343 0.577 -1.091", "C 3.020 0.189 -2.369", "O 1.648 1.700 -1.180", "O 0.356 2.493 0.995", "O -1.139 0.822 -2.054", "O -2.232 2.195 0.118", "H -0.934 -0.605 -1.137", "H -2.431 0.709 1.049", "H 1.214 1.971 -0.310", "H -1.254 -4.556 3.247", "H -0.001 -4.618 1.114", "H 1.124 -0.192 1.063", "H 3.633 1.025 -2.738", "H 3.639 -0.704 -2.222", "H 2.248 -0.014 -3.129", "H 0.310 1.645 1.494", "H 0.784 3.137 1.581", "H -0.248 1.208 -2.098", "H -1.616 1.394 -1.411", "H -2.880 2.915 0.159", "H -1.386 2.559 0.467"]}, "run_times": ["search by a learned potential (OrbMol-v2) plus a model of solvation (29 atoms): 528 s on 32 vCPUs (Intel Xeon).", "convergence of saddles, with the descents to their ends, by B3LYP-D4 in C-PCM water, in PySCF, 8 runs (29 atoms): 629 to 3,715 s each on 16 vCPUs (AMD EPYC, Intel Xeon).", "relaxation of the lowest candidates by B3LYP-D4 in C-PCM water, in PySCF, 3 runs (29 atoms): 470 to 632 s each on 16 vCPUs (AMD EPYC, Intel Xeon).", "vibrations by B3LYP-D4 in C-PCM water, in PySCF, 5 runs (29 atoms): 601 to 1,857 s each on 32 vCPUs (AMD EPYC, Intel Xeon).", "def2-TZVPD single points in PySCF, in four functionals in SMD water, and in ωB97M-V also in C-PCM and a vacuum, 11 runs (29 atoms): 657 to 1,213 s each on 8 vCPUs (AMD EPYC, Intel Xeon).", "search by a learned potential (OrbMol-v2) plus a model of solvation, 3 runs (11 to 18 atoms): 45 to 634 s each on 16 vCPUs (AMD EPYC, Intel Xeon).", "relaxation of the lowest candidates by B3LYP-D4 in C-PCM water, in PySCF, 5 runs (8 to 18 atoms): 30 to 294 s each on 4 vCPUs (AMD EPYC, Intel Xeon).", "vibrations by B3LYP-D4 in C-PCM water, in PySCF, 4 runs (8 to 12 atoms): 50 to 275 s each on 4 vCPUs (AMD EPYC, Intel Xeon).", "vibrations by B3LYP-D4 in C-PCM water, in PySCF (18 atoms): 214 s on 16 vCPUs (AMD EPYC).", "search by a learned potential (OrbMol-v2) plus a model of solvation, 2 runs (8 to 9 atoms): 22 to 279 s each on 4 vCPUs (AMD EPYC).", "def2-TZVPD single points in PySCF, in four functionals in SMD water, and in ωB97M-V also in C-PCM and a vacuum, 5 runs (8 to 18 atoms): 44 to 325 s each on 4 vCPUs (AMD EPYC, Intel Xeon)."]}